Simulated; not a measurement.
{"formula": "In4BiTe2", "space_group": "C2/m", "property": "relaxed structure and formation energy", "method": {"name": "r²SCAN+rVV10", "program": "dft"}, "notes": ["The values with spin–orbit coupling rest on a further run, with no atom moved. All the others leave it out.", "The hull is built from a list of measured and predicted phases of these elements, in the same method. Most of those were relaxed by a learned potential and then loosely by DFT, which in a few left the potential's cell as it was.", "Without spin–orbit coupling, which lowers free atoms of Tl, Pb, Bi and Po, the cohesive energy is too high.", "The states at the Fermi level are averaged over about 0.1 eV.", "A label such as In1 counts that element's sites, in the structure's order.", "The formation energy is relative to fcc In, rhombohedral Bi and trigonal Te.", "Our list of phases has no other structure of this formula, so none was compared."], "values": {"formation_energy_eV_per_atom": -0.157, "energy_above_hull_meV_per_atom": 105, "cohesive_energy_eV_per_atom": 2.75, "band_gap_eV": 0.0, "states_at_fermi_level_per_eV_per_atom": 0.32, "unenhanced_sommerfeld_coefficient_mJ_per_K2_per_mol_of_atoms": 0.76, "density_g_per_cm3": 6.71, "volume_Å3_per_atom": 32.64, "magnetic_order": "none", "formation_energy_with_spin_orbit_eV_per_atom": -0.153, "band_gap_with_spin_orbit_eV": 0.0, "states_at_fermi_level_with_spin_orbit_per_eV_per_atom": 0.31, "dimensions_of_bonding": 3, "is_polar": false, "nearest_neighbours_Å": {"In–In": 2.81, "In–Te": 2.9, "In–Bi": 3.0}, "neighbours": {"In1": "1 In at 2.81 Å, 2 Te at 2.90 Å and 1 Bi at 3.00 Å [1 more Te at 4.24 Å]", "In2": "3 Te (1 at 3.12 and 2 at 3.23 Å) and 2 Bi at 3.16 Å [InTe₃, with angles of 86 and 90°]", "Bi": "6 In (2 at 3.00 and 4 at 3.16 Å) [octahedron, angles 84 to 96°]", "Te": "5 In (2 at 2.90, 1 at 3.12 and 2 at 3.23 Å) [TeIn₅ square pyramid]"}, "lowest_mixture_of_other_formulas": [{"formula": "In4Te3", "space_group": "Pnnm", "share_of_atoms": 0.667, "formation_energy_eV_per_atom": -0.377, "structure_is_from": "the Materials Project"}, {"formula": "InBi", "space_group": "F-43m", "share_of_atoms": 0.286, "formation_energy_eV_per_atom": -0.04, "structure_is_from": "the Materials Project"}, {"formula": "In", "share_of_atoms": 0.048}], "energy_above_that_mixture_meV_per_atom": 105}, "structure": {"cell": {"a": 16.493, "b": 4.419, "c": 6.954, "beta": 115.64}, "sites": [["In", "4i", 0.0809, 0, 0.4784], ["In", "4i", 0.3535, 0, 0.9328], ["Bi", "2a", 0, 0, 0], ["Te", "4i", 0.2993, 0, 0.3112]], "relaxed_in": "r²SCAN+rVV10", "before_relaxation": {"source": "a calculated one from the Alexandria database", "space_group": "C2/m", "cell": {"a": 16.512, "b": 4.457, "c": 7.232, "beta": 114.79}, "sites": [["In", "4i", 0.0818, 0, 0.4696], ["In", "4i", 0.353, 0, 0.9381], ["Bi", "2a", 0, 0, 0], ["Te", "4i", 0.2988, 0, 0.3023]]}}, "notes_on_the_results": {"notes": ["DFT reaches this structure both by itself and after a learned potential has taken the relaxation's first steps. No distortion of lower symmetry was looked for, except any that an order of spins or orbitals brings, so the crystal may be unstable against one.", "Through its 2 Te, In1 shares an edge with 1 In, and corners with 6 In (In–Te–In 93 to 173°). Through its 3 Te, In2 shares edges with 3 In, and corners with 6 In (In–Te–In 86 to 173°). That count leaves out Bi.", "The InBi in the mixture lies 13 meV per atom below a measured form, which is in space group P4/nmm (COD 9008957).", "No moments survive from a start with parallel spins."], "on_the_method": {"known_error": "On compounds with a large volume per atom in our tests, it missed measured formation enthalpies by 0.06 eV per atom and volumes by 1.7% on average. Its competing phases and elements may have used any of our builds. Put on one zero, their energies agreed within 0.13 meV per atom in nine of ten, but about one magnetic run in fifty ended in another state."}}, "run_times": {"relaxation_and_ground_state": ["The learned potential PET-MAD, first guess at the structure, which DFT may not use (7 atoms): 10 s on 4 vCPUs (Intel Xeon).", "r²SCAN+rVV10 single point, 3 runs (7 atoms): from 10 s (135 k-points, light settings) to 15 s (50 k-points, spin-polarised) on 4 vCPUs (AMD EPYC), summing to 39 s.", "r²SCAN+rVV10 single point, 2 runs (7 atoms): 7 s (135 k-points, spin-polarised, light settings) and 11 s (384 k-points) on 16 vCPUs (AMD EPYC).", "r²SCAN+rVV10 relaxation, 3 runs (7 atoms): from 8 s (60 k-points, 6 steps) to 24 s (200 k-points, 11 steps) on 16 vCPUs (AMD EPYC), summing to 51 s.", "r²SCAN+rVV10 single point with band energies (7 atoms, 192 k-points, bands at 282 k-points): 12 s on 16 vCPUs (AMD EPYC).", "r²SCAN+rVV10 single point with density of states (7 atoms, 135 k-points, 1,080-point k-mesh for the density of states): 9 s on 16 vCPUs (AMD EPYC).", "r²SCAN+rVV10+SOC single point with density of states (7 atoms, 135 k-points, 1,080-point k-mesh for the density of states): 31 s on 16 vCPUs (AMD EPYC).", "Together these used 36 vCPU-minutes."]}}